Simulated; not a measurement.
{"formula": "Cs2PtBr3Cl", "space_group": "Amm2", "property": "spin–orbit splittings at the band edges", "method": {"name": "r²SCAN with spin–orbit coupling", "program": "dft", "known_error": "In our tests on 11 semiconductors with no atom heavier than tellurium, r²SCAN's split-off energies were typically 5% under the measured ones (in Carrier and Wei, arXiv:cond-mat/0403409), while its gaps are usually too narrow, and its spin splittings have had only one test against measurement (Sakano et al., arXiv:1205.3005)."}, "notes": ["The bands, and so the gap, were made self-consistent with spin–orbit coupling, with no atom moved.", "Coordinates of k are in the reciprocal axes of the conventional cell.", "The remaining notes are on the crystal's structure and ground state.", "In our tests on compounds of Rh, Ir, Pd, Pt or Au with oxygen or a halogen, the gap in r²SCAN+rVV10 was typically 30 to 50% narrower than HSE06's, which may itself be too wide.", "With spin–orbit coupling a gap in r²SCAN+rVV10 is usually too narrow, so it needn't be nearer the real one than the gap without."], "values": {"r²SCAN_gap_without_the_coupling_eV": 2.04, "r²SCAN_gap_with_the_coupling_eV": 1.74, "valence_top_at": "zone-boundary point k = (0, 0, 1)", "conduction_bottom_at": "zone-boundary point k = (0, 0, 1)", "valence_spin_splitting_meV": 0, "valence_spin_splitting_coefficient_α_eV_Å": "under 0.05", "conduction_spin_splitting_meV": 0, "conduction_spin_splitting_coefficient_α_eV_Å": "under 0.05"}, "structure": {"cell": {"a": 4.845, "b": 10.351, "c": 10.877}, "sites": [["Cs", "4d", 0, 0.2398, 0], ["Pt", "2b", 0.5, 0, 0.2504], ["Br", "2b", 0.5, 0, 0.4749], ["Br", "4e", 0.5, 0.2371, 0.2498], ["Cl", "2b", 0.5, 0, 0.0365]], "relaxed_in": "r²SCAN+rVV10", "starting_structure": "a calculated one from the Open Quantum Materials Database"}, "ground_state": {"method": "r²SCAN+rVV10", "program": "dft", "energy_above_hull_meV_per_atom": 66, "magnetic_order": "none"}, "notes_on_the_results": {"notes": ["Without the coupling, the valence edge at the zone-boundary point k = (0, 0, 1) has three levels within 109 meV. With it, the second pair of levels there lies 303 meV lower than the first, and the third 709 meV lower. The closest fit to one threefold level has a split-off energy of 552 meV. That doesn't count as a value, since the fit misses one of the levels by 121 meV.", "Without the coupling, the conduction edge isn't a threefold level that lies clear of the other bands, so it gets no split-off energy.", "Spins at the valence edge: the band's two branches lie within 1 meV of each other. Near the zone-boundary point k = (0, 0, 1) they have no splitting that is linear in k, or one with a coefficient under 0.05 eV Å. The fit gives about 0.045, which is too small to be resolved here.", "Spins at the conduction edge: the band's two branches lie within 1 meV of each other. Near the zone-boundary point k = (0, 0, 1) they have no splitting that is linear in k, or one with a coefficient under 0.05 eV Å. The fit gives about 0.013, which is too small to be resolved here."]}, "run_times": {"this_property": ["r²SCAN single point, 2 runs (7 atoms): 11 s (45 k-points) and 21 s (144 k-points) on 4 vCPUs (Intel Xeon).", "r²SCAN single point with band energies, 2 runs (7 atoms, 45 k-points): 14 s (bands at 4 k-points) and 17 s (bands at 46 k-points) on 4 vCPUs (Intel Xeon).", "r²SCAN+SOC single point with band energies (7 atoms, 45 k-points, with a search for the band edges over many further k-points): 35 s on 16 vCPUs (Intel Xeon).", "Together these used 14 vCPU-minutes."]}}